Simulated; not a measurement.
{"series": "On fluorinated α-Al₂O₃(0001), with 15.3 F per nm², a reagent hands one Br to one Al atom, and leaves with one of the surface's halogen atoms", "what_changes": "the reagent", "about": "These values are gathered from the members' own records, and the series may have further members that aren't given here. A pair of members is compared in the methods that have both. The methods disagree on it if two put it in opposite orders, each by more than any stated margin, and it's otherwise too close to tell if one is within that margin. Signs are counted likewise. A percentage is null where the mean size is within the margin. Agreement between methods doesn't show that they're right.", "quantities": [{"quantity": "the adsorption energy, in eV", "methods_and_checks": ["A model of a step in thermal atomic layer etching. Materials and reagents are varied systematically, so this pair needn't be a known or workable etch. A star marks what is bound to the surface. Each gas is the one written molecule, though some would condense or form dimers, as those of Al and Ga do strongly. Plane-wave PAW DFT on slabs in the DFT code, with no zero-point terms. A learned potential proposed the structures, r²SCAN+rVV10 converged them, and any other method is a single point on those. This sort missed our check against the temperatures at which chlorosilanes begin to exchange Cl for F on fluoride powders, which tests only an order. Over 14 cases, the path's highest point over the free reagent in r²SCAN+rVV10 put 16 of 22 like pairs (73%) in the measured order, where the mark was 75% and chance gives 50%. No other reagent or sort of surface was tested. Si(CH₃)₄, which doesn't react, lay above SiCl₄ on 5 of the 5 fluorides that have both values, where the mark was 5 of 6. No single step's measured barrier was found. RPBE has no dispersion term, so can put a state that dispersion binds, as it does a large adsorbed molecule, far too high. The methods' agreement is therefore also counted without it. A search with twice the effort and another seed led DFT to a highest saddle or a product over 0.1 eV lower in 8 of 28 repeated cases (by up to 1.19 eV), and to another sort of outcome in 3. On bare oxides alone, it found a lower one in 4 of 7. "], "members": [{"member": "BBr₃", "note": "F* + BBr₃ → Br* + BFBr₂. Its own record lists a doubt.", "r²SCAN+rVV10": -0.33, "HSE06-D3(BJ)": -0.48, "rev-vdW-DF2": -0.29, "RPBE": 0.19, "ωB97M-V": -0.37}, {"member": "HBr", "note": "F* + HBr → Br* + HF. Its own record lists a doubt.", "r²SCAN+rVV10": -0.15, "HSE06-D3(BJ)": -0.2, "rev-vdW-DF2": -0.13, "RPBE": 0.08, "ωB97M-V": -0.15}, {"member": "SiBr₄", "note": "F* + SiBr₄ → Br* + SiFBr₃. Its own record lists a doubt.", "r²SCAN+rVV10": -0.36, "HSE06-D3(BJ)": -0.55, "rev-vdW-DF2": -0.31, "RPBE": 0.19, "ωB97M-V": -0.39}], "agreement": {"margin": 0.03, "all methods but RPBE": {"on_each_member's_sign": {"agree": 3, "disagree": 0}, "on_each_pair's_order": {"agree": 2, "disagree": 0, "too_close_to_tell": 1}}, "all methods": {"on_each_member's_sign": {"agree": 0, "disagree": 3}, "on_each_pair's_order": {"agree": 0, "disagree": 2, "too_close_to_tell": 1}}, "HSE06-D3(BJ) against r²SCAN+rVV10": {"on_each_member's_sign": {"agree": 3, "disagree": 0}, "on_each_pair's_order": {"agree": 2, "disagree": 0, "too_close_to_tell": 1}, "mean_difference": -0.13, "mean_absolute_difference_as_percent_of_the_mean_size": 46.4, "mean_absolute_difference_in_changes_between_members_as_percent_of_their_mean_size": 66.7}, "rev-vdW-DF2 against r²SCAN+rVV10": {"on_each_member's_sign": {"agree": 3, "disagree": 0}, "on_each_pair's_order": {"agree": 2, "disagree": 0, "too_close_to_tell": 1}, "mean_difference": 0.0367, "mean_absolute_difference_as_percent_of_the_mean_size": 13.1, "mean_absolute_difference_in_changes_between_members_as_percent_of_their_mean_size": 14.3}, "ωB97M-V against r²SCAN+rVV10": {"on_each_member's_sign": {"agree": 3, "disagree": 0}, "on_each_pair's_order": {"agree": 2, "disagree": 0, "too_close_to_tell": 1}, "mean_difference": -0.0233, "mean_absolute_difference_as_percent_of_the_mean_size": 8.3, "mean_absolute_difference_in_changes_between_members_as_percent_of_their_mean_size": 19.0}, "RPBE against r²SCAN+rVV10": {"on_each_member's_sign": {"agree": 0, "disagree": 3}, "on_each_pair's_order": {"agree": 0, "disagree": 2, "too_close_to_tell": 1}, "mean_difference": 0.433, "mean_absolute_difference_as_percent_of_the_mean_size": 154.8, "mean_absolute_difference_in_changes_between_members_as_percent_of_their_mean_size": 152.4}}}, {"quantity": "the reaction energy, in eV", "methods_and_checks": ["A model of a step in thermal atomic layer etching. Materials and reagents are varied systematically, so this pair needn't be a known or workable etch. A star marks what is bound to the surface. Each gas is the one written molecule, though some would condense or form dimers, as those of Al and Ga do strongly. Plane-wave PAW DFT on slabs in the DFT code, with no zero-point terms. A learned potential proposed the structures, r²SCAN+rVV10 converged them, and any other method is a single point on those. This sort missed our check against the temperatures at which chlorosilanes begin to exchange Cl for F on fluoride powders, which tests only an order. Over 14 cases, the path's highest point over the free reagent in r²SCAN+rVV10 put 16 of 22 like pairs (73%) in the measured order, where the mark was 75% and chance gives 50%. No other reagent or sort of surface was tested. Si(CH₃)₄, which doesn't react, lay above SiCl₄ on 5 of the 5 fluorides that have both values, where the mark was 5 of 6. No single step's measured barrier was found. RPBE has no dispersion term, so can put a state that dispersion binds, as it does a large adsorbed molecule, far too high. The methods' agreement is therefore also counted without it. A search with twice the effort and another seed led DFT to a highest saddle or a product over 0.1 eV lower in 8 of 28 repeated cases (by up to 1.19 eV), and to another sort of outcome in 3. On bare oxides alone, it found a lower one in 4 of 7. "], "members": [{"member": "BBr₃", "note": "F* + BBr₃ → Br* + BFBr₂. The surface after is in the lowest form that was found with the ligand on that atom, and not the path's own. Its own record lists a doubt.", "r²SCAN+rVV10": 0.75, "rev-vdW-DF2": 0.76, "RPBE": 1.0, "HSE06-D3(BJ)": 0.56, "ωB97M-V": 0.62}, {"member": "HBr", "note": "F* + HBr → Br* + HF. Its own record lists a doubt.", "r²SCAN+rVV10": 1.44, "HSE06-D3(BJ)": 1.17, "rev-vdW-DF2": 1.4, "RPBE": 1.62, "ωB97M-V": 1.33}, {"member": "SiBr₄", "note": "F* + SiBr₄ → Br* + SiFBr₃. The surface after is in the lowest form that was found with the ligand on that atom, and not the path's own. Its own record lists a doubt.", "r²SCAN+rVV10": 0.89, "rev-vdW-DF2": 0.92, "RPBE": 1.16, "HSE06-D3(BJ)": 0.76, "ωB97M-V": 0.8}], "agreement": {"margin": 0.03, "all methods but RPBE": {"on_each_member's_sign": {"agree": 3, "disagree": 0}, "on_each_pair's_order": {"agree": 3, "disagree": 0}}, "all methods": {"on_each_member's_sign": {"agree": 3, "disagree": 0}, "on_each_pair's_order": {"agree": 3, "disagree": 0}}, "rev-vdW-DF2 against r²SCAN+rVV10": {"on_each_member's_sign": {"agree": 3, "disagree": 0}, "on_each_pair's_order": {"agree": 3, "disagree": 0}, "mean_difference": 0.0, "mean_absolute_difference_as_percent_of_the_mean_size": 2.6, "mean_absolute_difference_in_changes_between_members_as_percent_of_their_mean_size": 10.1}, "HSE06-D3(BJ) against r²SCAN+rVV10": {"on_each_member's_sign": {"agree": 3, "disagree": 0}, "on_each_pair's_order": {"agree": 3, "disagree": 0}, "mean_difference": -0.197, "mean_absolute_difference_as_percent_of_the_mean_size": 19.2, "mean_absolute_difference_in_changes_between_members_as_percent_of_their_mean_size": 20.3}, "ωB97M-V against r²SCAN+rVV10": {"on_each_member's_sign": {"agree": 3, "disagree": 0}, "on_each_pair's_order": {"agree": 3, "disagree": 0}, "mean_difference": -0.11, "mean_absolute_difference_as_percent_of_the_mean_size": 10.7, "mean_absolute_difference_in_changes_between_members_as_percent_of_their_mean_size": 5.8}, "RPBE against r²SCAN+rVV10": {"on_each_member's_sign": {"agree": 3, "disagree": 0}, "on_each_pair's_order": {"agree": 3, "disagree": 0}, "mean_difference": 0.233, "mean_absolute_difference_as_percent_of_the_mean_size": 22.7, "mean_absolute_difference_in_changes_between_members_as_percent_of_their_mean_size": 13.0}}}]}